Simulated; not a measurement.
{"formula": "Zn3WN4", "space_group": "I-42m", "property": "dielectric response", "method": {"name": "r²SCAN perturbation theory, at 0 K", "program": "dft", "known_error": "In our tests against measurements, in r²SCAN, electronic permittivities over 5, in transition metals' compounds, were typically 16% too high (12 crystals), and static ones under 20 in those compounds were 13% off (10, mostly measured at room temperature)."}, "notes": ["The indices and the reflectance, at normal incidence, hold well below the gap and above the vibrations, and the polarisability is by Clausius and Mossotti's relation. A single permittivity is a mean over directions, and the single index and the reflectance follow from the mean electronic permittivity. The principal indices are listed lowest first, and the birefringence is their spread.", "Tensors have x along a and y in the plane of a and b, and a Born tensor is that of the atom at its site's listed position, with a row for each direction of the field. An element's sites are numbered in the structure's order.", "The listed frequencies are harmonic, at Γ and transverse, with each degenerate set given once. Stability away from Γ wasn't calculated.", "The static permittivity is for a cell that keeps its shape, so it leaves out any part from a piezoelectric strain.", "The values leave out spin–orbit coupling.", "The remaining notes are on the crystal's structure and ground state.", "The gap in r²SCAN is typically 20 to 30% too narrow, by our tests."], "caution": "Some of these results are doubtful; see the notes after them.", "values": {"static_permittivity": 12.6, "electronic_permittivity": 6.46, "ionic_permittivity": 6.16, "refractive_index": 2.54, "principal_refractive_indices": [2.538, 2.538, 2.552], "birefringence": 0.014, "reflectance_below_the_gap": 0.19, "electronic_polarisability_Å3_per_formula_unit": 15.0, "static_permittivity_tensor": [[12.8, 0, 0], [0, 12.8, 0], [0, 0, 12.4]], "electronic_permittivity_tensor": [[6.44, 0, 0], [0, 6.44, 0], [0, 0, 6.51]], "born_charges_e": [{"site": "Zn1", "mean": 2.2, "tensor": [[2.73, 0, 0], [0, 2.73, 0], [0, 0, 1.14]]}, {"site": "Zn2", "mean": 2.18, "tensor": [[1.93, 0.41, 0], [-0.41, 1.93, 0], [0, 0, 2.68]]}, {"site": "W", "mean": 3.98, "tensor": [[3.98, 0, 0], [0, 3.98, 0], [0, 0, 3.96]]}, {"site": "N", "mean": -2.64, "tensor": [[-2.65, -0.87, 1.0], [-0.87, -2.65, 1.0], [0.86, 0.86, -2.62]]}], "infrared_active_frequencies_cm-1": [146, 153, 173, 212, 230, 431, 435, 456, 702, 720], "permittivity_that_each_adds": [0.04, 0.09, 0.41, 1.26, 0.63, 0.66, 0.88, 0.3, 1.33, 0.58], "other_optical_frequencies_cm-1": [158, 504, 550, 562, 888], "highest_polar_longitudinal_frequency_cm-1": 824}, "structure": {"cell": {"a": 4.615, "c": 9.114}, "sites": [["Zn", "2a", 0, 0, 0], ["Zn", "4d", 0, 0.5, 0.25], ["W", "2b", 0, 0, 0.5], ["N", "8i", 0.2341, 0.2341, 0.3813]], "relaxed_in": "r²SCAN", "starting_structure": "a calculated one from the Alexandria database"}, "ground_state": {"method": "r²SCAN", "program": "dft", "energy_above_hull_meV_per_atom": 11, "magnetic_order": "none"}, "notes_on_the_results": {"notes": ["The k-mesh may be coarse for the vibrations. It wasn't refined further, since a small error in their forces would change the static permittivity by under 4%.", "Of the 6.16 that the ions add to the mean permittivity, 1.33 comes from the vibration at 702 cm⁻¹ (kinetic energy 91% N), 1.26 from that at 212 cm⁻¹ (81% Zn and 16% W) and 0.88 from that at 435 cm⁻¹ (91% N). The lowest vibration that adds 0.1 or more is at 173 cm⁻¹ (74% Zn and 22% W), and adds 0.41. The polar vibrations' mean frequency, weighted by what each adds and taken over inverse squares, is 295 cm⁻¹.", "The lowest optical vibration's kinetic energy is 86% Zn, and the highest one's 100% N.", "The remaining notes are on the crystal's structure and ground state.", "The crystal lies 11 meV per atom above another structure of this formula, one from the Materials Project in space group Pmn2_1."]}, "run_times": {"this_property": ["r²SCAN DFPT Γ-point phonons, permittivity and Born charges with their ground state (8 atoms, 147 k-points, further k-points of its own for the field's response): 14 s on 16 vCPUs (AMD EPYC)."]}}